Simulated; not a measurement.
{"material": "amorphous SiO₂/largely crystalline HfO₂ with an oxide layer of 75% Li and 25% Th", "family": "dipole layers between amorphous silica and largely crystalline hafnia", "design": {"dopant": "Th", "codopant": "Li", "share": 75}, "added_cations_1e14_per_cm2": {"Li": 5.44, "Th": 1.81}, "method": "Learned potentials made this structure. NEP89 quenched the two films, and PET-MAD relaxed them, and then, with every mass set to 25 u, melted the middle of the stack at 5000 K, held it at 3200 K for 4.5 ps, cooled it to 1400 K in 9 ps and then to 100 K, and relaxed it. r²SCAN at 500 eV (PAW, Γ point, dipole correction) then relaxed it for up to 12 steps, towards 0.12 eV/Å. Atoms tagged 0 stayed where the potentials put them, and those tagged 2 moved as one body. The undoped stacks' and crystalline oxides' values were calculated beforehand in the DFT code, with the same PAW files. A threshold shift is the vacuum step of a blank, which is the same stack with a layer of HfO₂, less this stack's.", "check_against_measurements": "This method missed its check: for six elements, differences between mean shifts were 0.32 V off, where 0.25 was allowed and predicting no change gives 0.44. That supports a large change's direction, and not its size. The other quantities are unchecked. No measured shift was compared for Li. No measured shift was compared for Th.", "limits": "There is no silicon channel, gate metal or fixed charge, and the layer was put at the interface by hand. The potentials have no explicit long-range electrostatics. PET-MAD's energies favour large dipoles more than r²SCAN's do, so it probably exaggerates differences between layers. The slab's free faces can set its gap. The melt's height is fixed by an assumed volume for each oxide, which the added thickness mostly repeats.", "note": "This is one small glass. Its step scatters from glass to glass by 0.6 to 1.2 V, depending on the layer, so only the mean of many is a prediction. A state's shares are as the DFT code divides it among the atoms, and another division would give other shares.", "zero_of_the_shifts": "The blank only adds HfO₂ to HfO₂, which should shift nothing, yet its vacuum step lies 0.26 ± 0.05 V from that of the stack with no layer, for an unknown cause. So the zero of these shifts is unsure by about that much, and those from the blank were mostly more negative than the measured ones.", "threshold_shift_of_all_cells_V": {"mean": -0.895, "standard_error": 0.072, "cells": 128, "mean_from_the_stack_with_no_layer": -0.631}, "r2SCAN": {"vacuum_step_hafnia_less_silica_eV": 0.204, "slab_gap_eV": 4.105, "highest_filled_state_shares": {"Si": 0.0, "O": 0.95, "Hf": 0.05, "Li": 0.0, "Th": 0.0}, "lowest_empty_state_shares": {"Si": 0.05, "O": 0.51, "Hf": 0.36, "Li": 0.07, "Th": 0.01}, "threshold_shift_V": -1.166, "largest_force_left_eV_per_angstrom": 0.095, "dopants": {"Li": {"effective_coordination_number": 3.14, "oxygen_bond_angstrom": 1.964, "share_of_its_oxygens_on_Si": 0.47, "share_of_its_oxygens_on_Hf": 0.58}, "Th": {"effective_coordination_number": 5.2, "oxygen_bond_angstrom": 2.332, "share_of_its_oxygens_on_Si": 0.5, "share_of_its_oxygens_on_Hf": 0.5}}, "Si_O_Si_bridges": 43, "oxygens_on_one_Si": 10, "O_O_bonds": 0}, "structure_from_the_learned_potentials": {"cell_angstrom": [10.5, 10.5, 28.0], "elements": "Si O Si O O Si Si O Si O O O O Si O Si O O O O Si O Si O O Si Si Si O O O O Si O O Si O O O Si O O O Si O Si O O O O O O O Si Si O O O O O O O Si Si Si O Si O O Si O O Hf Hf Hf Hf Hf O O O Hf Hf O Hf Hf O O O O O O Hf O O O O O O Hf Hf O Hf O O O O O O Hf O O O Hf O Hf O Hf Hf O O O O O Hf O Hf O O O O O Hf Hf O Hf Hf O O O O O O O O Li O O Th O O Li Li O Li Th O Li O Li", "tags": "111100101001000000000101111000010101001010100010101100110001111111110011222122222111221121121212111112121112121222121121221212121221122121112122111111111111111", "positions_angstrom": [[7.967, 5.252, 8.71], [8.858, 7.276, 15.344], [2.802, 1.468, 10.913], [0.715, 7.574, 12.535], [0.617, 8.298, 5.849], [5.634, 7.336, 8.529], [7.937, 4.285, 11.668], [6.863, 6.361, 8.979], [10.186, 7.749, 11.294], [8.092, 10.269, 7.925], [0.619, 5.64, 5.984], [5.025, 7.692, 9.996], [3.835, 1.949, 5.358], [0.667, 4.243, 6.814], [4.625, 6.351, 7.703], [8.202, 0.136, 6.33], [4.425, 3.103, 7.6], [7.179, 9.641, 5.519], [0.771, 4.534, 8.413], [8.822, 2.155, 8.559], [4.677, 1.736, 8.438], [8.43, 4.65, 10.13], [8.435, 2.931, 7.192], [2.613, 8.704, 9.883], [7.939, 4.388, 15.287], [1.904, 6.463, 12.771], [4.8, 0.061, 12.799], [1.352, 7.004, 6.445], [7.817, 1.752, 6.208], [5.42, 7.312, 5.357], [9.778, 3.491, 6.492], [0.027, 9.006, 10.334], [3.579, 0.453, 6.001], [7.173, 2.856, 11.482], [2.006, 3.444, 6.382], [3.752, 8.186, 10.94], [9.753, 10.49, 5.85], [1.272, 7.04, 8.078], [10.461, 6.432, 10.322], [5.799, 8.831, 5.923], [9.297, 4.224, 12.536], [2.869, 7.014, 5.896], [3.505, 0.985, 12.319], [7.788, 0.97, 8.973], [6.238, 1.427, 8.762], [0.658, 9.84, 6.346], [3.835, 4.118, 12.793], [2.009, 0.063, 5.792], [9.234, 6.05, 8.077], [0.725, 9.852, 7.955], [8.017, 0.502, 10.463], [6.261, 0.497, 12.283], [3.978, 0.544, 7.579], [3.627, 3.347, 6.204], [2.305, 3.785, 12.533], [1.702, 0.535, 10.176], [5.976, 8.555, 7.516], [4.214, 4.76, 5.605], [7.401, 4.099, 7.715], [1.542, 5.112, 11.904], [8.695, 7.833, 11.938], [3.987, 1.797, 9.88], [9.505, 0.734, 14.019], [0.203, 6.048, 8.785], [7.54, 1.316, 11.792], [6.872, 5.352, 12.218], [1.284, 9.627, 9.51], [0.415, 0.015, 13.687], [4.566, 9.791, 5.44], [4.319, 6.324, 6.1], [8.873, 1.334, 12.661], [1.383, 3.22, 13.733], [6.855, 4.463, 21.111], [9.442, 2.71, 22.21], [4.192, 9.712, 22.202], [4.845, 8.192, 15.51], [9.444, 9.709, 22.207], [8.295, 0.963, 22.635], [5.446, 6.21, 20.627], [2.724, 6.212, 20.822], [1.608, 4.463, 21.114], [5.241, 6.265, 18.508], [5.853, 2.49, 14.182], [2.78, 5.254, 16.188], [9.441, 6.208, 22.209], [5.486, 4.465, 22.586], [9.493, 8.2, 18.277], [1.16, 3.544, 16.532], [0.236, 7.964, 22.576], [6.75, 7.868, 18.977], [0.813, 9.835, 16.647], [1.608, 7.963, 21.106], [2.802, 1.066, 15.668], [8.294, 4.463, 22.638], [6.518, 6.056, 16.903], [0.235, 4.458, 22.584], [4.352, 6.228, 15.296], [1.261, 1.0, 18.81], [4.85, 1.722, 15.714], [1.809, 10.04, 15.011], [6.734, 9.052, 16.6], [6.857, 7.957, 21.108], [6.364, 2.59, 16.846], [2.721, 2.714, 20.826], [6.869, 0.745, 19.008], [3.014, 8.542, 14.872], [9.59, 1.933, 15.096], [0.197, 2.705, 20.628], [7.551, 4.172, 17.326], [7.976, 6.208, 20.816], [4.53, 8.025, 17.556], [5.443, 2.72, 20.626], [6.859, 0.962, 21.108], [2.721, 9.713, 20.814], [0.417, 9.536, 18.527], [5.484, 0.964, 22.575], [8.094, 8.274, 13.896], [5.814, 9.729, 18.365], [8.295, 7.955, 22.635], [1.174, 6.285, 16.774], [7.971, 2.714, 20.821], [3.045, 7.966, 22.633], [9.011, 5.666, 17.754], [4.192, 2.714, 22.212], [1.513, 8.005, 18.993], [1.606, 0.962, 21.108], [1.859, 5.896, 14.266], [3.045, 0.961, 22.633], [3.677, 5.287, 17.943], [0.194, 9.714, 20.622], [5.486, 7.963, 22.579], [0.44, 2.846, 18.297], [7.964, 7.478, 17.153], [3.044, 4.466, 22.643], [4.194, 6.213, 22.212], [0.265, 6.336, 18.454], [5.444, 9.708, 20.619], [8.441, 10.102, 14.5], [4.604, 0.528, 17.47], [6.494, 4.555, 18.992], [0.201, 6.208, 20.629], [1.111, 4.539, 19.028], [0.235, 0.957, 22.582], [7.968, 9.71, 20.826], [0.135, 4.114, 11.092], [9.085, 2.851, 17.723], [4.466, 9.233, 11.918], [5.594, 4.607, 14.107], [1.98, 2.804, 11.255], [3.214, 7.052, 11.965], [2.777, 0.683, 17.547], [8.145, 1.58, 16.465], [6.242, 7.767, 14.034], [5.738, 2.302, 18.714], [10.064, 4.194, 14.764], [3.866, 3.531, 15.631], [6.821, 6.964, 11.262], [4.884, 10.376, 14.408], [2.195, 2.66, 15.258]]}, "structure_after_r2SCAN": {"cell_angstrom": [10.5, 10.5, 28.0], "elements": "Si O Si O O Si Si O Si O O O O Si O Si O O O O Si O Si O O Si Si Si O O O O Si O O Si O O O Si O O O Si O Si O O O O O O O Si Si O O O O O O O Si Si Si O Si O O Si O O Hf Hf Hf Hf Hf O O O Hf Hf O Hf Hf O O O O O O Hf O O O O O O Hf Hf O Hf O O O O O O Hf O O O Hf O Hf O Hf Hf O O O O O Hf O Hf O O O O O Hf Hf O Hf Hf O O O O O O O O Li O O Th O O Li Li O Li Th O Li O Li", "tags": "111100101001000000000101111000010101001010100010101100110001111111110011222122222111221121121212111112121112121222121121221212121221122121112122111111111111111", "positions_angstrom": [[7.977, 5.268, 8.685], [8.779, 7.307, 15.205], [2.762, 1.525, 10.884], [0.674, 7.639, 12.478], [0.617, 8.298, 5.849], [5.634, 7.336, 8.529], [7.913, 4.336, 11.611], [6.863, 6.361, 8.979], [10.132, 7.804, 11.25], [8.092, 10.269, 7.925], [0.619, 5.64, 5.984], [5.011, 7.724, 9.973], [3.835, 1.949, 5.358], [0.667, 4.243, 6.814], [4.625, 6.351, 7.703], [8.202, 0.136, 6.33], [4.425, 3.103, 7.6], [7.179, 9.641, 5.519], [0.771, 4.534, 8.413], [8.822, 2.155, 8.559], [4.677, 1.736, 8.438], [8.475, 4.671, 10.089], [8.435, 2.931, 7.192], [2.588, 8.739, 9.828], [7.857, 4.436, 15.164], [1.862, 6.525, 12.689], [4.745, 0.129, 12.731], [1.352, 7.004, 6.445], [7.817, 1.752, 6.208], [5.42, 7.312, 5.357], [9.778, 3.491, 6.492], [-0.011, 9.068, 10.311], [3.579, 0.453, 6.001], [7.138, 2.919, 11.366], [2.006, 3.444, 6.382], [3.724, 8.235, 10.887], [9.753, 10.49, 5.85], [1.272, 7.04, 8.078], [10.401, 6.495, 10.281], [5.799, 8.831, 5.923], [9.253, 4.307, 12.503], [2.869, 7.014, 5.896], [3.43, 1.044, 12.306], [7.788, 0.97, 8.973], [6.238, 1.427, 8.762], [0.658, 9.84, 6.346], [3.797, 4.196, 12.701], [2.009, 0.063, 5.792], [9.235, 6.054, 8.023], [0.725, 9.852, 7.955], [8.012, 0.52, 10.466], [6.184, 0.579, 12.178], [3.978, 0.544, 7.579], [3.627, 3.347, 6.204], [2.268, 3.87, 12.443], [1.672, 0.582, 10.15], [5.976, 8.555, 7.516], [4.214, 4.76, 5.605], [7.401, 4.099, 7.715], [1.51, 5.192, 11.789], [8.638, 7.884, 11.881], [3.981, 1.798, 9.873], [9.45, 0.816, 13.962], [0.19, 6.054, 8.772], [7.482, 1.392, 11.745], [6.823, 5.392, 12.127], [1.261, 9.667, 9.506], [0.337, 0.094, 13.55], [4.566, 9.791, 5.44], [4.319, 6.324, 6.1], [8.78, 1.471, 12.652], [1.323, 3.303, 13.624], [6.775, 4.518, 20.952], [9.362, 2.764, 22.05], [4.112, 9.767, 22.043], [4.769, 8.227, 15.361], [9.364, 9.764, 22.048], [8.215, 1.018, 22.476], [5.366, 6.265, 20.467], [2.644, 6.267, 20.662], [1.528, 4.518, 20.954], [5.158, 6.326, 18.362], [5.79, 2.529, 14.059], [2.71, 5.269, 16.067], [9.361, 6.263, 22.049], [5.406, 4.52, 22.426], [9.416, 8.28, 18.086], [1.148, 3.542, 16.418], [0.156, 8.02, 22.416], [6.671, 7.911, 18.817], [0.821, 9.836, 16.494], [1.528, 8.018, 20.946], [2.76, 1.089, 15.489], [8.214, 4.518, 22.478], [6.416, 6.101, 16.74], [0.155, 4.513, 22.424], [4.267, 6.274, 15.166], [1.198, 1.045, 18.661], [4.793, 1.767, 15.59], [1.756, 10.082, 14.832], [6.656, 9.092, 16.435], [6.777, 8.012, 20.948], [6.304, 2.646, 16.717], [2.641, 2.77, 20.666], [6.819, 0.793, 18.836], [2.966, 8.594, 14.644], [9.572, 1.983, 15.065], [0.117, 2.76, 20.468], [7.471, 4.237, 17.196], [7.896, 6.263, 20.656], [4.443, 8.096, 17.402], [5.363, 2.776, 20.467], [6.779, 1.017, 20.948], [2.641, 9.768, 20.655], [0.35, 9.583, 18.364], [5.404, 1.019, 22.415], [8.018, 8.359, 13.812], [5.739, 9.788, 18.213], [8.215, 8.01, 22.476], [0.981, 6.188, 16.574], [7.891, 2.769, 20.661], [2.965, 8.021, 22.473], [8.896, 5.747, 17.645], [4.112, 2.769, 22.052], [1.428, 8.042, 18.817], [1.526, 1.017, 20.948], [1.808, 5.93, 14.164], [2.965, 1.016, 22.474], [3.564, 5.382, 17.821], [0.114, 9.768, 20.462], [5.406, 8.018, 22.419], [0.382, 2.888, 18.174], [7.874, 7.523, 17.022], [2.964, 4.521, 22.483], [4.114, 6.268, 22.052], [0.177, 6.388, 18.301], [5.364, 9.763, 20.46], [8.388, 10.176, 14.433], [4.521, 0.595, 17.359], [6.388, 4.615, 18.838], [0.121, 6.263, 20.469], [1.029, 4.597, 18.876], [0.155, 1.012, 22.422], [7.888, 9.765, 20.666], [0.07, 4.153, 11.08], [9.034, 2.962, 17.586], [4.413, 9.321, 11.826], [5.57, 4.662, 14.048], [1.954, 2.879, 11.165], [3.18, 7.11, 11.903], [2.687, 0.73, 17.38], [8.095, 1.635, 16.414], [6.178, 7.804, 13.876], [5.666, 2.353, 18.566], [10.028, 4.268, 14.736], [3.821, 3.578, 15.523], [6.755, 7.045, 11.291], [4.87, 10.404, 14.328], [2.139, 2.685, 15.115]]}, "run_times": ["melt and quench of 2 cells with the learned potential PET-MAD, 64 runs (159 atoms): 2,558 to 6,768 s each on 4 vCPUs (AMD EPYC, Intel Xeon).", "r²SCAN relaxation, 128 runs (159 atoms): 116 to 1,027 s each on 16 vCPUs (AMD EPYC, Intel Xeon).", "HSE06 single point, 4 runs (159 atoms): 545 to 753 s each on 16 vCPUs (Intel Xeon)."]}